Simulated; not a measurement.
{"material": "amorphous Ta₀.₆Nb₀.₄O₂.₅ on Si₃Ge", "family": "amorphous insulators on silicon, germanium and other cubic channels", "design": {"channel": "Si3Ge", "host": "Ta", "guest": "Nb", "share": 0.4, "nitrogen": 0}, "what": "one periodic stack of amorphous Ta₀.₆Nb₀.₄O₂.₅ and Si₃Ge(001), with two interfaces", "formula": "Nb13Ta19Ge24O96Si64", "method": "A stack is periodic, with two abrupt interfaces on Si₃Ge(001), and has no native oxide, interlayer, hydrogen or fixed charge. The insulator has just enough extra anions to take the electrons of the faces' cut bonds. The channel is an unstrained, ordered cell of eight atoms, and not a random alloy. The insulator was melted and quenched between the faces by the learned potential PET-MAD, with every mass set to 25 u, under restraints that keep the channel whole, its back bonds free of anions, the anions apart and the film unpolarised. Then r²SCAN relaxed it for up to about eight steps at one k-point, with the channel's inner planes held, and lined up the two sides by the potentials at their atoms. The insulator's edges are medians over 6 cells of the glass alone, which PET-MAD quenched and r²SCAN relaxed. They are from PBE0 with 1/ε∞ of exact exchange, in one snapshot of PET-MAD's zero-point and 300 K vibrations. The channel's edges are HSE06's at r²SCAN's lattice, with the valence edge raised as spin–orbit coupling raises r²SCAN's. The code is our DFT code, but for the channel's lattice and spin–orbit shift and the glass's ε∞, which are VASP's.", "check_against_measurements": {"summary": "This method failed its check, against internal photoemission from one group on 12 channels and photoemission from seven groups on silicon. Between channels, a change in the insulator's conduction edge over the channel's valence edge was 0.68 eV off (root mean square), where 0.5 was allowed and predicting no change gives 0.70. A change of insulator was 0.69 eV off for electrons, against 0.64, and 0.87 for holes, against 0.92. Without silica, both were about twice as far off as predicting no change. Against internal photoemission, the conduction edges of insulators other than silica lay 0.5 eV too low on silicon, on average, and 0.5 eV too high on germanium. Barriers for holes were 0.7 eV too high on average, and Al₂O₃'s and HfO₂'s on silicon 0.9 to 2.3 eV too high. Nine of the alloy channels weren't compared, SiGe among them. The channel's gap, which the barrier for electrons subtracts, is unchecked, as are the density, the permittivity and the bonds.", "properties": {}}, "caveats": ["The potential feels no long-range field, and it sets where the ions near the interface end up, and so the interface's dipole. Melting eight pairs again in r²SCAN moved their mean barriers by up to 0.7 eV, and the standard errors leave that out.", "A stack has a gap if r²SCAN gives it over 0.3 eV at its one k-point. The others are averaged in, and the mean is unsound if they are the majority.", "By our own rule, a cell is partly crystallised if its cations' strongest Bragg peak is over half a perfect crystal's. Glassy ones have 0.15 to 0.4 of it, and some lie between.", "The hybrid's gaps of these glasses can miss those of real films by about 2 eV either way. Silica's is 9.9 eV against a measured 8.9 (Afanas'ev and Stesmans, 2000)."], "against_photoemission": "This very pair wasn't compared. In the check's Ta₂O₅ on Si, the barrier for holes is 0.53 eV above one group's measured value. This design may miss by another amount.", "this_stack": {"electron_barrier_ev": 0.917, "hole_barrier_ev": 3.6, "r2scan_gap_at_one_k_point_ev": 0.78}, "mean_of_all_stacks": {"electron_barrier_ev": 0.557, "hole_barrier_ev": 3.958, "percent_with_a_gap": 70.0}, "partly_crystallised": false, "strongest_bragg_peak_of_the_cations": 0.343, "mean_atom_of_the_channel_faces": {"bonds_to_insulator_anions": 2.0, "bonds_to_insulator_cations": 0.0, "bonds_along_the_face": 0.0, "share_with_under_four_bonds": 0.062}, "largest_force_left_ev_angstrom": 0.275, "quench_ps": 13.8, "structure_from_learned_potential": {"lattice_angstrom": [[10.99, 0.0, 0.0], [0.0, 10.99, 0.0], [0.0, 0.0, 32.085]], "sites_fractional": [["Si", 0.9815, 0.9972, 0.4291], ["Si", 0.2779, 0.28, 0.4289], ["Si", 0.967, 0.4757, 0.4336], ["Si", 0.2843, 0.7712, 0.4297], ["Si", 0.4909, 0.9789, 0.4324], ["Si", 0.7594, 0.2693, 0.4222], ["Si", 0.4659, 0.4971, 0.4286], ["Si", 0.7734, 0.7938, 0.4346], ["Ge", 0.1221, 0.3792, 0.3892], ["Si", 0.3864, 0.1308, 0.39], ["Ge", 0.1262, 0.8761, 0.3911], ["Si", 0.3732, 0.6326, 0.3824], ["Ge", 0.6137, 0.3857, 0.3867], ["Si", 0.8746, 0.1279, 0.3835], ["Ge", 0.6275, 0.8756, 0.3866], ["Si", 0.8745, 0.6353, 0.3931], ["Si", 0.0029, 0.2523, 0.343], ["Ge", 0.2536, 0.0044, 0.3457], ["Si", 0.0013, 0.75, 0.346], ["Ge", 0.2465, 0.5017, 0.3425], ["Si", 0.5006, 0.2511, 0.3431], ["Ge", 0.75, 0.0014, 0.3417], ["Si", 0.5041, 0.7515, 0.342], ["Ge", 0.7519, 0.5094, 0.3452], ["Si", 0.1236, 0.1264, 0.2997], ["Si", 0.3764, 0.3736, 0.2997], ["Si", 0.1236, 0.6264, 0.2997], ["Si", 0.3764, 0.8736, 0.2997], ["Si", 0.6236, 0.1264, 0.2997], ["Si", 0.8764, 0.3736, 0.2997], ["Si", 0.6236, 0.6264, 0.2997], ["Si", 0.8764, 0.8736, 0.2997], ["Si", 0.9986, 0.0014, 0.2578], ["Si", 0.2514, 0.2486, 0.2578], ["Si", 0.9986, 0.5014, 0.2578], ["Si", 0.2514, 0.7486, 0.2578], ["Si", 0.4986, 0.0014, 0.2578], ["Si", 0.7514, 0.2486, 0.2578], ["Si", 0.4986, 0.5014, 0.2578], ["Si", 0.7514, 0.7486, 0.2578], ["Ge", 0.1236, 0.3736, 0.215], ["Si", 0.3764, 0.1264, 0.215], ["Ge", 0.1236, 0.8736, 0.215], ["Si", 0.3764, 0.6264, 0.215], ["Ge", 0.6236, 0.3736, 0.215], ["Si", 0.8764, 0.1264, 0.215], ["Ge", 0.6236, 0.8736, 0.215], ["Si", 0.8764, 0.6264, 0.215], ["Si", 0.9986, 0.2486, 0.1713], ["Ge", 0.2514, 0.0014, 0.1713], ["Si", 0.9986, 0.7486, 0.1713], ["Ge", 0.2514, 0.5014, 0.1713], ["Si", 0.4986, 0.2486, 0.1713], ["Ge", 0.7514, 0.0014, 0.1713], ["Si", 0.4986, 0.7486, 0.1713], ["Ge", 0.7514, 0.5014, 0.1713], ["Si", 0.1236, 0.1264, 0.1285], ["Si", 0.3764, 0.3736, 0.1285], ["Si", 0.1236, 0.6264, 0.1285], ["Si", 0.3764, 0.8736, 0.1285], ["Si", 0.6236, 0.1264, 0.1285], ["Si", 0.8764, 0.3736, 0.1285], ["Si", 0.6236, 0.6264, 0.1285], ["Si", 0.8764, 0.8736, 0.1285], ["Si", 0.9976, 0.0006, 0.0854], ["Si", 0.2534, 0.2511, 0.0858], ["Si", 0.9937, 0.504, 0.0856], ["Si", 0.2516, 0.7543, 0.0875], ["Si", 0.495, 0.0047, 0.0866], ["Si", 0.7478, 0.2538, 0.0859], ["Si", 0.4995, 0.4976, 0.0863], ["Si", 0.7559, 0.747, 0.0874], ["Ge", 0.1118, 0.3682, 0.0443], ["Si", 0.3989, 0.1498, 0.0429], ["Ge", 0.1336, 0.8803, 0.0427], ["Si", 0.3799, 0.6327, 0.047], ["Ge", 0.6102, 0.3627, 0.0401], ["Si", 0.8688, 0.1272, 0.044], ["Ge", 0.6169, 0.8637, 0.0489], ["Si", 0.8822, 0.6383, 0.0406], ["Si", 0.0106, 0.2227, 0.9995], ["Ge", 0.2532, 0.0388, 0.0033], ["Si", 0.0335, 0.7413, 0.9973], ["Ge", 0.2302, 0.5228, 0.0101], ["Si", 0.5612, 0.2086, 0.9802], ["Ge", 0.7237, 0.0014, 0.0047], ["Si", 0.5189, 0.7305, 0.0022], ["Ge", 0.7257, 0.524, 0.0027], ["O", 0.6758, 0.3484, 0.7562], ["O", 0.5998, 0.9967, 0.5727], ["O", 0.9205, 0.2403, 0.5178], ["O", 0.2739, 0.6817, 0.5572], ["Nb", 0.6526, 0.9124, 0.5218], ["O", 0.6597, 0.9117, 0.6493], ["O", 0.5853, 0.2806, 0.5425], ["O", 0.9429, 0.5828, 0.5562], ["Nb", 0.6318, 0.6359, 0.8394], ["O", 0.7646, 0.0416, 0.518], ["O", 0.0045, 0.8197, 0.9563], ["O", 0.5499, 0.6826, 0.6598], ["O", 0.357, 0.2139, 0.7013], ["O", 0.2191, 0.922, 0.5973], ["Ta", 0.4063, 0.6126, 0.6794], ["O", 0.5325, 0.1626, 0.6444], ["O", 0.3221, 0.1748, 0.8758], ["Ta", 0.4072, 0.6633, 0.515], ["Ta", 0.1941, 0.7576, 0.6014], ["Nb", 0.2569, 0.468, 0.908], ["Ta", 0.6933, 0.7747, 0.6822], ["O", 0.9235, 0.0733, 0.7614], ["Ta", 0.8015, 0.3266, 0.9258], ["O", 0.7667, 0.1902, 0.5916], ["Ta", 0.0917, 0.1902, 0.5091], ["O", 0.7888, 0.1149, 0.6623], ["O", 0.7675, 0.9054, 0.8118], ["O", 0.148, 0.724, 0.8384], ["O", 0.5974, 0.8476, 0.7271], ["O", 0.8058, 0.0336, 0.8892], ["O", 0.9469, 0.549, 0.8176], ["O", 0.1501, 0.0986, 0.5524], ["O", 0.9564, 0.276, 0.6988], ["Nb", 0.179, 0.0939, 0.6134], ["O", 0.6739, 0.4756, 0.8315], ["Ta", 0.2681, 0.061, 0.7223], ["O", 0.3996, 0.4155, 0.8853], ["O", 0.0271, 0.7449, 0.6025], ["O", 0.7028, 0.2393, 0.9675], ["Ta", 0.1611, 0.1782, 0.8938], ["O", 0.3035, 0.4722, 0.9645], ["O", 0.4815, 0.5341, 0.5487], ["Nb", 0.874, 0.9126, 0.7677], ["O", 0.1247, 0.6294, 0.9877], ["O", 0.4664, 0.8168, 0.9653], ["Nb", 0.3177, 0.7411, 0.8618], ["O", 0.7793, 0.475, 0.9514], ["O", 0.2307, 0.0293, 0.6668], ["O", 0.7624, 0.3727, 0.6641], ["O", 0.518, 0.2861, 0.8243], ["O", 0.1493, 0.1556, 0.7488], ["O", 0.534, 0.0838, 0.8869], ["O", 0.7222, 0.6039, 0.7144], ["O", 0.7721, 0.8137, 0.5602], ["Ta", 0.6703, 0.9897, 0.8545], ["O", 0.8828, 0.8928, 0.4415], ["Ta", 0.0113, 0.3966, 0.8318], ["O", 0.9379, 0.3614, 0.5991], ["O", 0.399, 0.6935, 0.728], ["O", 0.0302, 0.0682, 0.4703], ["Nb", 0.6768, 0.4473, 0.7078], ["Ta", 0.4827, 0.2569, 0.8811], ["O", 0.7781, 0.6941, 0.8591], ["O", 0.4997, 0.7929, 0.5274], ["O", 0.2209, 0.224, 0.4717], ["O", 0.9906, 0.8068, 0.788], ["Nb", 0.4012, 0.3063, 0.6545], ["O", 0.593, 0.6942, 0.7888], ["O", 0.2904, 0.2251, 0.6178], ["O", 0.0772, 0.219, 0.8475], ["Ta", 0.9536, 0.4197, 0.5405], ["O", 0.1634, 0.3185, 0.9248], ["Ta", 0.6086, 0.4417, 0.57], ["O", 0.3778, 0.8841, 0.4385], ["Nb", 0.4845, 0.8415, 0.769], ["Nb", 0.1636, 0.7684, 0.7742], ["O", 0.3341, 0.7771, 0.8004], ["Ta", 0.8452, 0.6907, 0.589], ["O", 0.0663, 0.0467, 0.9157], ["O", 0.7094, 0.7892, 0.4799], ["O", 0.2815, 0.7003, 0.6479], ["O", 0.5383, 0.9208, 0.816], ["O", 0.6656, 0.2977, 0.8859], ["O", 0.4727, 0.662, 0.8637], ["O", 0.1525, 0.4561, 0.8584], ["O", 0.3208, 0.455, 0.6611], ["O", 0.1262, 0.1356, 0.9894], ["O", 0.8734, 0.2943, 0.7974], ["O", 0.1819, 0.9119, 0.7408], ["Ta", 0.4699, 0.9507, 0.9271], ["O", 0.8658, 0.3684, 0.4302], ["O", 0.4768, 0.2597, 0.9436], ["O", 0.6066, 0.8782, 0.8976], ["O", 0.2788, 0.7028, 0.4749], ["O", 0.0288, 0.1468, 0.6291], ["O", 0.7067, 0.2278, 0.4674], ["O", 0.5557, 0.9933, 0.4779], ["O", 0.8977, 0.3618, 0.8782], ["O", 0.5333, 0.3886, 0.6179], ["O", 0.9555, 0.852, 0.8738], ["Ta", 0.9303, 0.9442, 0.9204], ["O", 0.7139, 0.5721, 0.5882], ["O", 0.512, 0.458, 0.6972], ["O", 0.6171, 0.6343, 0.9841], ["O", 0.7712, 0.3979, 0.5372], ["O", 0.2603, 0.6416, 0.9049], ["O", 0.0786, 0.3667, 0.7771], ["O", 0.4934, 0.5808, 0.4695], ["O", 0.9932, 0.6072, 0.9029], ["O", 0.5758, 0.0544, 0.9751], ["O", 0.8252, 0.8474, 0.718], ["Nb", 0.7359, 0.2145, 0.5254], ["O", 0.8195, 0.7162, 0.6462], ["Ta", 0.9945, 0.2352, 0.7527], ["Ta", 0.8778, 0.2514, 0.6407], ["Ta", 0.6931, 0.3057, 0.8142], ["O", 0.1126, 0.3463, 0.5363], ["O", 0.1489, 0.6424, 0.7436], ["O", 0.9861, 0.4854, 0.4832], ["O", 0.3709, 0.3894, 0.4431], ["Nb", 0.9644, 0.682, 0.8573], ["O", 0.3271, 0.024, 0.9535], ["Nb", 0.6557, 0.0712, 0.6242], ["O", 0.8099, 0.9427, 0.9644], ["O", 0.694, 0.1357, 0.8222], ["O", 0.3509, 0.8875, 0.8872], ["O", 0.9392, 0.2592, 0.9567], ["O", 0.4041, 0.9876, 0.7475]]}, "structure_after_r2scan": {"lattice_angstrom": [[10.99, 0.0, 0.0], [0.0, 10.99, 0.0], [0.0, 0.0, 32.085]], "sites_fractional": [["Si", 0.982, 0.9863, 0.4266], ["Si", 0.2775, 0.2718, 0.4278], ["Si", 0.9691, 0.4613, 0.434], ["Si", 0.286, 0.7625, 0.4278], ["Si", 0.4905, 0.9693, 0.4309], ["Si", 0.7602, 0.2585, 0.4217], ["Si", 0.4666, 0.4873, 0.4257], ["Si", 0.7757, 0.7826, 0.4307], ["Ge", 0.1215, 0.3707, 0.3888], ["Si", 0.3873, 0.1245, 0.3901], ["Ge", 0.1271, 0.8679, 0.3899], ["Si", 0.375, 0.6261, 0.3812], ["Ge", 0.6147, 0.3756, 0.3864], ["Si", 0.8766, 0.122, 0.3829], ["Ge", 0.6276, 0.8689, 0.3854], ["Si", 0.8794, 0.6249, 0.3934], ["Si", 0.0007, 0.249, 0.3421], ["Ge", 0.2533, 0.0014, 0.3453], ["Si", 0.9995, 0.7457, 0.3451], ["Ge", 0.2443, 0.4983, 0.342], ["Si", 0.4978, 0.2473, 0.3425], ["Ge", 0.7488, 0.9994, 0.341], ["Si", 0.502, 0.7485, 0.3409], ["Ge", 0.7516, 0.505, 0.3451], ["Si", 0.1236, 0.1264, 0.2997], ["Si", 0.3764, 0.3736, 0.2997], ["Si", 0.1236, 0.6264, 0.2997], ["Si", 0.3764, 0.8736, 0.2997], ["Si", 0.6236, 0.1264, 0.2997], ["Si", 0.8764, 0.3736, 0.2997], ["Si", 0.6236, 0.6264, 0.2997], ["Si", 0.8764, 0.8736, 0.2997], ["Si", 0.9986, 0.0014, 0.2578], ["Si", 0.2514, 0.2486, 0.2578], ["Si", 0.9986, 0.5014, 0.2578], ["Si", 0.2514, 0.7486, 0.2578], ["Si", 0.4986, 0.0014, 0.2578], ["Si", 0.7514, 0.2486, 0.2578], ["Si", 0.4986, 0.5014, 0.2578], ["Si", 0.7514, 0.7486, 0.2578], ["Ge", 0.1236, 0.3736, 0.215], ["Si", 0.3764, 0.1264, 0.215], ["Ge", 0.1236, 0.8736, 0.215], ["Si", 0.3764, 0.6264, 0.215], ["Ge", 0.6236, 0.3736, 0.215], ["Si", 0.8764, 0.1264, 0.215], ["Ge", 0.6236, 0.8736, 0.215], ["Si", 0.8764, 0.6264, 0.215], ["Si", 0.9986, 0.2486, 0.1713], ["Ge", 0.2514, 0.0014, 0.1713], ["Si", 0.9986, 0.7486, 0.1713], ["Ge", 0.2514, 0.5014, 0.1713], ["Si", 0.4986, 0.2486, 0.1713], ["Ge", 0.7514, 0.0014, 0.1713], ["Si", 0.4986, 0.7486, 0.1713], ["Ge", 0.7514, 0.5014, 0.1713], ["Si", 0.1236, 0.1264, 0.1285], ["Si", 0.3764, 0.3736, 0.1285], ["Si", 0.1236, 0.6264, 0.1285], ["Si", 0.3764, 0.8736, 0.1285], ["Si", 0.6236, 0.1264, 0.1285], ["Si", 0.8764, 0.3736, 0.1285], ["Si", 0.6236, 0.6264, 0.1285], ["Si", 0.8764, 0.8736, 0.1285], ["Si", 0.0009, 0.9977, 0.0864], ["Si", 0.2562, 0.2489, 0.0836], ["Si", 0.9955, 0.4983, 0.0855], ["Si", 0.2474, 0.7564, 0.0869], ["Si", 0.4982, 0.0014, 0.0851], ["Si", 0.7418, 0.2614, 0.0867], ["Si", 0.5013, 0.4985, 0.0876], ["Si", 0.7523, 0.7496, 0.0852], ["Ge", 0.1163, 0.367, 0.0415], ["Si", 0.3938, 0.1337, 0.0377], ["Ge", 0.1175, 0.8689, 0.0395], ["Si", 0.3788, 0.6317, 0.049], ["Ge", 0.5919, 0.3546, 0.0401], ["Si", 0.8803, 0.1392, 0.0498], ["Ge", 0.6193, 0.8717, 0.0413], ["Si", 0.8712, 0.6208, 0.041], ["Si", 0.0081, 0.2218, 0.9987], ["Ge", 0.2376, 0.0211, 0.9996], ["Si", 0.0169, 0.7157, 0.9985], ["Ge", 0.2369, 0.5217, 0.0089], ["Si", 0.5249, 0.1619, 0.9765], ["Ge", 0.7557, 0.0185, 0.0078], ["Si", 0.509, 0.7238, 0.0008], ["Ge", 0.7066, 0.5112, 0.004], ["O", 0.6867, 0.3363, 0.766], ["O", 0.6019, 0.9742, 0.5711], ["O", 0.9235, 0.2139, 0.517], ["O", 0.2705, 0.6526, 0.5543], ["Nb", 0.6532, 0.888, 0.5185], ["O", 0.6483, 0.8747, 0.6473], ["O", 0.5837, 0.2521, 0.5398], ["O", 0.9391, 0.5537, 0.5549], ["Nb", 0.6048, 0.6016, 0.8384], ["O", 0.7672, 0.0148, 0.5164], ["O", 0.9598, 0.7719, 0.9564], ["O", 0.5424, 0.6371, 0.6568], ["O", 0.3542, 0.165, 0.7002], ["O", 0.219, 0.8873, 0.5963], ["Ta", 0.3996, 0.5642, 0.6763], ["O", 0.5409, 0.1349, 0.6453], ["O", 0.2982, 0.1482, 0.875], ["Ta", 0.4068, 0.6419, 0.5127], ["Ta", 0.1912, 0.7227, 0.5994], ["Nb", 0.2537, 0.4376, 0.9095], ["Ta", 0.6836, 0.7342, 0.6787], ["O", 0.9292, 0.0306, 0.7572], ["Ta", 0.7714, 0.2906, 0.9295], ["O", 0.7657, 0.1629, 0.591], ["Ta", 0.0976, 0.167, 0.5085], ["O", 0.7983, 0.0704, 0.6582], ["O", 0.7497, 0.8849, 0.8026], ["O", 0.1251, 0.6693, 0.8326], ["O", 0.5835, 0.7934, 0.725], ["O", 0.7804, 0.9571, 0.8859], ["O", 0.9318, 0.4913, 0.8192], ["O", 0.1601, 0.069, 0.5498], ["O", 0.9636, 0.2367, 0.6994], ["Nb", 0.1795, 0.0602, 0.6109], ["O", 0.6519, 0.4443, 0.8412], ["Ta", 0.2555, 0.008, 0.7218], ["O", 0.3871, 0.3877, 0.88], ["O", 0.0244, 0.7124, 0.6008], ["O", 0.6777, 0.1877, 0.972], ["Ta", 0.1626, 0.138, 0.9103], ["O", 0.3134, 0.4707, 0.9636], ["O", 0.4754, 0.5043, 0.5448], ["Nb", 0.8645, 0.8743, 0.7628], ["O", 0.1226, 0.6196, 0.9864], ["O", 0.433, 0.7885, 0.9629], ["Nb", 0.2879, 0.7061, 0.8589], ["O", 0.7383, 0.4386, 0.9513], ["O", 0.2174, 0.9936, 0.6658], ["O", 0.7622, 0.3261, 0.6703], ["O", 0.5216, 0.2529, 0.8244], ["O", 0.153, 0.1125, 0.7508], ["O", 0.5079, 0.0443, 0.8781], ["O", 0.7164, 0.5682, 0.712], ["O", 0.7701, 0.7873, 0.5576], ["Ta", 0.6458, 0.9478, 0.8504], ["O", 0.8801, 0.8855, 0.4394], ["Ta", 0.0037, 0.3408, 0.8371], ["O", 0.931, 0.334, 0.6001], ["O", 0.3876, 0.643, 0.7253], ["O", 0.0361, 0.0505, 0.4684], ["Nb", 0.6764, 0.4087, 0.7132], ["Ta", 0.4604, 0.2231, 0.8776], ["O", 0.7549, 0.6744, 0.8494], ["O", 0.5016, 0.7699, 0.526], ["O", 0.2219, 0.2155, 0.4712], ["O", 0.9653, 0.7518, 0.7826], ["Nb", 0.4057, 0.2619, 0.6572], ["O", 0.5623, 0.6259, 0.7847], ["O", 0.2978, 0.1817, 0.6178], ["O", 0.0567, 0.1919, 0.8686], ["Ta", 0.9536, 0.3896, 0.5406], ["O", 0.1762, 0.2947, 0.9335], ["Ta", 0.6011, 0.4134, 0.5676], ["O", 0.3751, 0.878, 0.4375], ["Nb", 0.4682, 0.7808, 0.7658], ["Nb", 0.1403, 0.717, 0.7705], ["O", 0.3094, 0.7354, 0.796], ["Ta", 0.8395, 0.6614, 0.5863], ["O", 0.0543, 0.9963, 0.914], ["O", 0.7107, 0.7724, 0.4764], ["O", 0.2792, 0.6552, 0.6448], ["O", 0.5287, 0.8541, 0.8139], ["O", 0.6406, 0.2524, 0.8901], ["O", 0.4445, 0.6328, 0.861], ["O", 0.1287, 0.4207, 0.8665], ["O", 0.317, 0.4085, 0.6614], ["O", 0.1111, 0.1241, 0.9815], ["O", 0.8758, 0.2416, 0.7977], ["O", 0.1613, 0.865, 0.7378], ["Ta", 0.4436, 0.9155, 0.9221], ["O", 0.8576, 0.3649, 0.4309], ["O", 0.4568, 0.235, 0.94], ["O", 0.5738, 0.838, 0.8949], ["O", 0.2819, 0.6907, 0.4728], ["O", 0.0308, 0.1202, 0.6254], ["O", 0.7117, 0.2062, 0.4664], ["O", 0.5562, 0.9763, 0.477], ["O", 0.8427, 0.3093, 0.8718], ["O", 0.5285, 0.3611, 0.6153], ["O", 0.9588, 0.8059, 0.8706], ["Ta", 0.9207, 0.8987, 0.9177], ["O", 0.7072, 0.5464, 0.5838], ["O", 0.513, 0.4075, 0.6974], ["O", 0.6079, 0.6272, 0.9828], ["O", 0.7709, 0.3681, 0.5365], ["O", 0.2338, 0.6125, 0.9029], ["O", 0.0865, 0.3092, 0.7863], ["O", 0.4979, 0.5687, 0.4671], ["O", 0.9415, 0.5672, 0.9015], ["O", 0.5246, 0.0167, 0.9628], ["O", 0.811, 0.8163, 0.7126], ["Nb", 0.7363, 0.1884, 0.5246], ["O", 0.8137, 0.6803, 0.6436], ["Ta", 0.9963, 0.1923, 0.7536], ["Ta", 0.8779, 0.2186, 0.6408], ["Ta", 0.7051, 0.274, 0.8252], ["O", 0.1122, 0.3176, 0.5399], ["O", 0.1355, 0.5922, 0.739], ["O", 0.9941, 0.4567, 0.4838], ["O", 0.3685, 0.3834, 0.4414], ["Nb", 0.9354, 0.637, 0.8539], ["O", 0.284, 0.0121, 0.945], ["Nb", 0.6575, 0.0368, 0.6229], ["O", 0.8368, 0.9781, 0.9641], ["O", 0.6901, 0.1025, 0.8265], ["O", 0.3147, 0.8561, 0.8827], ["O", 0.9232, 0.256, 0.9578], ["O", 0.392, 0.9303, 0.7449]]}, "definitions": "The barrier for holes is the channel's valence edge less the insulator's, and that for electrons is the insulator's conduction edge less the channel's. By our own rule, the glass's valence edge passes over one filled level for every 20 anions, which in oxides usually puts it 0.2 to 0.7 eV under the highest, and with nitrogen can put it further. Its conduction edge passes over up to as many empty levels that are spread over fewer than ten atoms.", "run_times": ["r²SCAN and HSE06 on the channel's crystal in our DFT code (8 atoms): 120 s on 16 vCPUs (Intel Xeon).", "melt, quench and vibrations of the glass with PET-MAD, 6 runs (98 atoms): 1,461 to 2,230 s each on 4 vCPUs (AMD EPYC).", "r²SCAN relaxation of the glass in our DFT code, 6 runs (98 atoms): 199 to 407 s each on 16 vCPUs (AMD EPYC).", "levels of the glass in our DFT code, once with HSE06 and twice with dielectric-dependent PBE0, 6 runs (98 atoms): 219 to 662 s each on 16 vCPUs (AMD EPYC, Intel Xeon).", "melt and quench of the insulator on the channel with PET-MAD, 10 runs (216 atoms): 791 to 1,218 s each on 16 vCPUs (AMD EPYC, Intel Xeon).", "r²SCAN relaxation of the stack in our DFT code, 10 runs (216 atoms): 225 to 637 s each on 16 vCPUs (AMD EPYC, Intel Xeon)."]}